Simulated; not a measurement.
{"formula": "Li4TaO5", "space_group": "I4/m", "property": "relaxed structure and formation energy", "method": {"name": "r²SCAN", "program": "dft", "known_error": "On oxides and halides in our tests, it missed measured formation enthalpies by 0.07 eV per atom and volumes by 1% on average. Its competing phases and elements may have used one too. Put on one zero, their energies agreed within 0.13 meV per atom in nine of ten, but about one magnetic run in fifty ended in another state."}, "notes": ["A learned potential took the relaxation's first steps, and DFT finished it. No distortion of lower symmetry was looked for, except any that an order of spins or orbitals brings, so the crystal may be unstable against one.", "The values with spin–orbit coupling rest on a further run, with no atom moved and the spins started along c. All the others leave it out.", "The hull is built from a list of measured and predicted phases of these elements, in the same method. Most of those were relaxed by a learned potential and then loosely by DFT, which in a few left the potential's cell as it was.", "In our tests the cohesive energies of 22 transition metals missed by 0.4 eV per atom on average, and a compound carries its elements' errors in proportion.", "The states at the Fermi level are averaged over about 0.1 eV.", "A label such as O1 counts that element's sites, in the structure's order.", "The formation energy is relative to bcc Li, bcc Ta and O₂ molecules.", "Our list of phases has no other structure of this formula, so none was compared.", "Without a U, r²SCAN can turn an insulating oxide or halide with moments into a metal.", "r²SCAN can give a metal moments that are too large, or that the real one lacks, and can choose the wrong order."], "structure": {"cell": {"a": 6.656, "c": 4.074}, "sites": [["Li", "8h", 0.1875, 0.4229, 0], ["Ta", "2a", 0, 0, 0], ["O", "2b", 0, 0, 0.5], ["O", "8h", 0.0838, 0.7176, 0]], "relaxed_in": "r²SCAN", "before_relaxation": {"source": "a calculated one from the Alexandria database", "space_group": "I4/m", "cell": {"a": 6.745, "c": 4.114}, "sites": [["Li", "8h", 0.1878, 0.4174, 0], ["Ta", "2a", 0, 0, 0], ["O", "2b", 0, 0, 0.5], ["O", "8h", 0.0853, 0.7192, 0]]}}, "values": {"formation_energy_eV_per_atom": -2.377, "energy_above_hull_meV_per_atom": 110, "cohesive_energy_eV_per_atom": 5.22, "band_gap_eV": 0.0, "states_at_fermi_level_per_eV_per_atom": 0.21, "unenhanced_sommerfeld_coefficient_mJ_per_K2_per_mol_of_atoms": 0.49, "density_g_per_cm3": 5.31, "volume_Å3_per_atom": 9.02, "magnetic_order": "ferromagnetic", "kind_of_order_is_decided_in_this_method": true, "net_moment_μB_per_formula_unit": 1.0, "formation_energy_with_spin_orbit_eV_per_atom": -2.376, "band_gap_with_spin_orbit_eV": 0.0, "states_at_fermi_level_with_spin_orbit_per_eV_per_atom": 0.21, "dimensions_of_bonding": 3, "is_polar": false, "nearest_neighbours_Å": {"Ta–O": 1.96, "Li–O": 2.03}, "neighbours": {"Li": "6 O at 2.03 to 2.34 Å [LiO₆ octahedron, uneven bonds, angles 78 to 98°]", "Ta": "6 O (4 at 1.96 and 2 at 2.04 Å) [TaO₆ octahedron]", "O1": "2 Ta at 2.04 Å and 4 Li at 2.14 Å", "O2": "1 Ta at 1.96 Å and 5 Li (4 at 2.03 to 2.08 and 1 at 2.34 Å)"}, "shortest_distances_of_other_pairs_Å": {"Li–Li": 2.7, "Li–Ta": 2.96}, "lowest_mixture_of_other_formulas": [{"formula": "Li8Ta2O9", "space_group": "P-1", "share_of_atoms": 0.95, "formation_energy_eV_per_atom": -2.616, "structure_is_by_analogy": true}, {"formula": "O2", "space_group": "C2/m", "share_of_atoms": 0.05, "formation_energy_eV_per_atom": -0.028, "structure_is_from": "the Materials Project"}], "energy_above_that_mixture_meV_per_atom": 110}, "notes_on_the_results": {"notes": ["It has no gap, as the valence and conduction bands overlap, by at least 0.42 eV.", "With spin–orbit coupling it has no gap, as the valence and conduction bands, of both spins together, overlap by at least 0.39 eV. Without it there is none, as they overlap by at least 0.42 eV. The two overlaps come from different k-points, so a change in them needn't all be the coupling's."]}, "run_times": {"relaxation_and_ground_state": ["The learned potential PET-MAD, first guess at the structure, which DFT may not use (10 atoms): 10 s on 4 vCPUs (Intel Xeon).", "r²SCAN single point, 7 runs (10 atoms): from 6 s (96 k-points, spin-polarised) to 17 s (320 k-points, spin-polarised, light settings) on 4 vCPUs (AMD EPYC), summing to 66 s.", "r²SCAN single point, 9 runs (spin-polarised): from 4 s (20 atoms, 160 k-points, light settings) to 32 s (20 atoms, 640 k-points) on 16 vCPUs (AMD EPYC), summing to 1.7 min.", "r²SCAN relaxation, 3 runs (spin-polarised): from 8 s (10 atoms, 384 k-points, 8 steps) to 42 s (20 atoms, 640 k-points, 6 steps) on 16 vCPUs (AMD EPYC), summing to 91 s.", "r²SCAN single point with band energies, 5 runs (10 atoms, 1,280 k-points, spin-polarised): from 7 s (bands at 13 k-points) to 17 s (bands at 586 k-points) on 16 vCPUs (AMD EPYC), summing to 61 s.", "r²SCAN single point with density of states (10 atoms, 7×7×7 k-mesh, 14×14×14 k-mesh for the density of states, spin-polarised): 8 s on 16 vCPUs (AMD EPYC).", "r²SCAN+SOC single point with density of states (10 atoms, 7×7×7 k-mesh, 14×14×14 k-mesh for the density of states): 57 s on 16 vCPUs (AMD EPYC).", "r²SCAN+SOC single point with band energies (10 atoms, 7×7×7 k-mesh, bands at 17 k-points): 21 s on 16 vCPUs (AMD EPYC).", "Together these used 96 vCPU-minutes."]}}